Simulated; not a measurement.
{"formula": "Mn3Al9Si", "space_group": "P6_3/mmc", "property": "electron–phonon coupling and superconductivity", "method": {"name": "An attempt at harmonic phonons and their coupling to the electrons by linear response in r²SCAN, without spin–orbit coupling, and then at the isotropic Eliashberg equations, with an assumed μ* of 0.13, the conventional value (arXiv:cond-mat/9604124), which we take at the phonons' root mean square energy", "program": "dft", "known_error": "In our tests on 39 superconductors it gave 0.3 to 5.5 times the measured transition temperature, and typically 1.3 times, on 20 its λ was typically 1.5 times the value inferred from experiment, and a few metals that hardly superconduct, or don't, got transitions of up to 12 K."}, "notes": ["The remaining notes are on the crystal's structure and ground state.", "r²SCAN can give a metal moments that are too large, or that the real one lacks, and can choose the wrong order."], "caution": "Some of these results are doubtful; see the notes after them.", "values": {"electron_phonon_coupling_lambda": null, "superconducting_temperature_K": null}, "structure": {"cell": {"a": 7.47, "c": 7.677}, "sites": [["Mn", "6h", 0.1166, 0.2332, 0.25], ["Al", "6h", 0.4574, 0.9148, 0.25], ["Al", "12k", 0.2026, 0.4052, 0.562], ["Si", "2a", 0, 0, 0]], "relaxed_in": "r²SCAN", "starting_structure": "a calculated one from the Materials Project"}, "ground_state": {"method": "r²SCAN", "program": "dft", "energy_above_hull_meV_per_atom": 0, "magnetic_order": "ferromagnetic"}, "notes_on_the_results": {"notes": ["No value is given. The ground state has moments, which a run in PBEsol didn't keep, and this calculation is of the crystal without them.", "It is a semimetal or a poor metal, with a plasma energy of 1.0 eV in r²SCAN, whose few carriers depend too much on the functional and the mesh. The run's numbers follow all the same. They may be far off.", "The DFT code relaxed the crystal again in r²SCAN, where its volume is 2.5% smaller. Linear response gave its harmonic phonons and their coupling to the electrons, on a mesh that stands for a supercell 15 Å wide. The electrons' smearing of 0.4 eV, with which the phonons were calculated, can hide a weak charge-density wave. For the sums over the Fermi surface, the phonons and their coupling were interpolated onto a much denser mesh.", "Coupling: λ = 0.10, with 0.18 states per eV per atom at r²SCAN's Fermi level. The density of states is averaged over much less than 0.1 eV, and a mean over that range differs from it. The phonons that couple have a logarithmic mean of 27.9 meV and a root mean square of 30.6 meV, so λ⟨ω²⟩ = 91 meV². That product goes inversely as the mass of the atoms that move, so it weighs light atoms most, and compares the strength of scattering only between crystals of like masses. The highest phonon is 56.4 meV.", "Phonons under 28.6 meV give half of λ. By wavevector, the 34% of the zone that couples most strongly gives half. The three lowest of the 78 branches give 7%. By the atoms that move, Mn gives 0.03, Al gives 0.06 and Si gives 0.01.", "Transition: the isotropic Eliashberg equations give none down to 0.1 K with an assumed repulsion of μ* = 0.13, or even 0.10.", "The coupling makes the electrons 1 + λ = 1.10 times as heavy, and with that their heat capacity over the temperature is γ = 6.07 mJ/(mol K²) per formula unit. The bands alone give a plasma energy of E = 1.0 eV and a Fermi speed of v = 0.17 × 10⁶ m/s, in the mean over directions. With no isotropic transition, no gap, penetration depth or coherence length is given.", "With an eighth of the points on the mesh for the Fermi surface, λ comes out 1% lower. The density of states on the mesh for the Fermi surface is 7% below the converged one, so λ is probably about as much too low. The figure that is given for the states at the Fermi level is the converged one, and not the mesh's. The phonons' own mesh wasn't refined."]}, "run_times": {"this_property": ["r²SCAN single point (26 atoms, 3×3×3 k-mesh): 11 s on 4 vCPUs (AMD EPYC).", "r²SCAN single point (26 atoms, 7×7×7 k-mesh): 8 s on 16 vCPUs (AMD EPYC).", "r²SCAN relaxation (26 atoms, 5×5×5 k-mesh, 6 steps): 9 s on 16 vCPUs (AMD EPYC).", "r²SCAN DFPT electron–phonon coupling with its ground state, Boltzmann resistivity and Eliashberg equations (26 atoms, 4×4×4 k-mesh, 2×2×2 q-mesh, 12×12×12 fine k- and q-mesh): 27 min on 60 vCPUs (Intel Xeon).", "Together these used 27 vCPU-hours."]}}